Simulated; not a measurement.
{"formula": "BaZnSnS4", "space_group": "Fdd2", "property": "Raman spectrum", "method": {"name": "harmonic modes at Γ, from force constants by displacements in r²SCAN+rVV10, and Born charges and Raman tensors by perturbation theory in r²SCAN, with Placzek's formula for a powder's areas at 532 nm and 300 K, off resonance", "program": "The DFT code, with our own scripts for the modes, their symmetries and their areas", "known_error": "In our tests on 40 insulators, half of 110 measured Raman lines were met within 1.4%, and nine in ten within 7%; the line of largest area was the one that is measured strongest in 8 of 10 crystals (whose spectra we took from memory), and no efficiency was set against a measured one."}, "notes": ["Strongest means of largest area. Widths aren't calculated, and a narrow line may stand taller.", "Only a few kinds of bond are examined in naming a mode's motion, so it may also stretch others.", "Polar modes are given at their transverse frequencies, with only the Raman area that is scattered within about 15 cm⁻¹ of those. Their longitudinal and oblique waves scatter at other frequencies, and are left out of the lines, the total and the shares.", "Stability away from Γ wasn't calculated.", "The values leave out spin–orbit coupling.", "The remaining notes are on the crystal's structure and ground state.", "The gap in r²SCAN+rVV10 is typically 20 to 30% too narrow, by our tests."], "caution": "Some of these results are doubtful; see the notes after them.", "values": {"lines_allowed_by_symmetry": 165, "strongest_line_cm-1": 345, "strongest_line_percent_of_area": 15, "strongest_line_efficiency_1e-9_per_cm_per_sr": 520, "total_efficiency_1e-9_per_cm_per_sr": 3500, "lines": [{"frequency_cm-1": 47, "symmetry": "A1", "area_percent_of_strongest": null, "kinetic_energy_and_motion": "Sn 33%, S 24%, Ba 24%"}, {"frequency_cm-1": 49, "symmetry": "B1", "area_percent_of_strongest": null, "kinetic_energy_and_motion": "Ba 45%, Sn 27%, S 20%"}, {"frequency_cm-1": 49, "symmetry": "A2", "area_percent_of_strongest": null, "kinetic_energy_and_motion": "Ba 83%"}, {"frequency_cm-1": 52, "symmetry": "A1", "area_percent_of_strongest": 2, "kinetic_energy_and_motion": "Ba 30%, Sn 29%, S 25%"}, {"frequency_cm-1": 52, "symmetry": "B1", "area_percent_of_strongest": "<1", "kinetic_energy_and_motion": "Sn 35%, Ba 33%, S 22%"}, {"frequency_cm-1": 53, "symmetry": "B2", "area_percent_of_strongest": 4, "kinetic_energy_and_motion": "Ba 49%, Sn 22%, S 19%"}, {"frequency_cm-1": 53, "symmetry": "A2", "area_percent_of_strongest": "<1", "kinetic_energy_and_motion": "Ba 52%, Sn 21%, S 18%"}, {"frequency_cm-1": 56, "symmetry": "B1", "area_percent_of_strongest": "<1", "kinetic_energy_and_motion": "Sn 38%, S 29%, Zn 22%"}, {"frequency_cm-1": 57, "symmetry": "B1", "area_percent_of_strongest": "<1", "kinetic_energy_and_motion": "Ba 53%, S 21%, Zn 15%"}, {"frequency_cm-1": 57, "symmetry": "B2", "area_percent_of_strongest": "<1", "kinetic_energy_and_motion": "Ba 41%, Sn 23%, S 21%"}, {"frequency_cm-1": 58, "symmetry": "A2", "area_percent_of_strongest": "<1", "kinetic_energy_and_motion": "Ba 43%, Sn 30%, S 18%"}, {"frequency_cm-1": 59, "symmetry": "A1", "area_percent_of_strongest": 3, "kinetic_energy_and_motion": "Ba 44%, Sn 30%, S 18%"}, {"frequency_cm-1": 61, "symmetry": "A1", "area_percent_of_strongest": "<1", "kinetic_energy_and_motion": "Ba 66%"}, {"frequency_cm-1": 62, "symmetry": "B2", "area_percent_of_strongest": "<1", "kinetic_energy_and_motion": "Ba 61%, S 18%, Sn 16%"}, {"frequency_cm-1": 62, "symmetry": "B1", "area_percent_of_strongest": "<1", "kinetic_energy_and_motion": "Ba 39%, Sn 23%, S 19%"}, {"frequency_cm-1": 62, "symmetry": "A2", "area_percent_of_strongest": 1, "kinetic_energy_and_motion": "Sn 35%, Ba 30%, S 22%"}, {"frequency_cm-1": 63, "symmetry": "B2", "area_percent_of_strongest": 2, "kinetic_energy_and_motion": "Ba 52%, S 19%, Sn 18%"}, {"frequency_cm-1": 64, "symmetry": "B1", "area_percent_of_strongest": "<1", "kinetic_energy_and_motion": "Ba 53%, S 21%"}, {"frequency_cm-1": 64, "symmetry": "A1", "area_percent_of_strongest": "<1", "kinetic_energy_and_motion": "Ba 52%, Sn 24%, S 20%"}, {"frequency_cm-1": 65, "symmetry": "A2", "area_percent_of_strongest": "<1", "kinetic_energy_and_motion": "Ba 69%"}, {"frequency_cm-1": 66, "symmetry": "B2", "area_percent_of_strongest": "<1", "kinetic_energy_and_motion": "Sn 33%, S 24%, Ba 23%"}, {"frequency_cm-1": 66, "symmetry": "A2", "area_percent_of_strongest": "<1", "kinetic_energy_and_motion": "Zn 37%, S 23%, Sn 23%"}, {"frequency_cm-1": 66, "symmetry": "B2", "area_percent_of_strongest": "<1", "kinetic_energy_and_motion": "Zn 32%, Sn 28%, S 23%"}, {"frequency_cm-1": 68, "symmetry": "A2", "area_percent_of_strongest": "<1", "kinetic_energy_and_motion": "Sn 37%, Zn 28%, S 25%"}, {"frequency_cm-1": 71, "symmetry": "A1", "area_percent_of_strongest": 9, "kinetic_energy_and_motion": "Sn 35%, Zn 30%, S 23%"}, {"frequency_cm-1": 71, "symmetry": "B1", "area_percent_of_strongest": "<1", "kinetic_energy_and_motion": "Zn 36%, Sn 32%, S 21%"}, {"frequency_cm-1": 72, "symmetry": "B2", "area_percent_of_strongest": "<1", "kinetic_energy_and_motion": "Ba 40%, Sn 29%, S 18%"}, {"frequency_cm-1": 73, "symmetry": "A2", "area_percent_of_strongest": "<1", "kinetic_energy_and_motion": "Zn 39%, Sn 34%, S 23%"}, {"frequency_cm-1": 74, "symmetry": "B1", "area_percent_of_strongest": "<1", "kinetic_energy_and_motion": "Ba 29%, S 29%, Sn 21%"}, {"frequency_cm-1": 75, "symmetry": "A1", "area_percent_of_strongest": "<1", "kinetic_energy_and_motion": "Ba 39%, S 23%, Zn 23%"}, {"frequency_cm-1": 75, "symmetry": "A1", "area_percent_of_strongest": 2, "kinetic_energy_and_motion": "Ba 32%, Zn 32%, S 21%"}, {"frequency_cm-1": 80, "symmetry": "A1", "area_percent_of_strongest": "<1", "kinetic_energy_and_motion": "Zn 38%, Sn 35%, S 23%"}, {"frequency_cm-1": 82, "symmetry": "B2", "area_percent_of_strongest": "<1", "kinetic_energy_and_motion": "Zn 37%, Sn 26%, Ba 18%"}, {"frequency_cm-1": 82, "symmetry": "B1", "area_percent_of_strongest": "<1", "kinetic_energy_and_motion": "Ba 32%, Zn 28%, Sn 25%"}, {"frequency_cm-1": 83, "symmetry": "A2", "area_percent_of_strongest": "<1", "kinetic_energy_and_motion": "Zn 45%, Sn 21%, S 20%"}, {"frequency_cm-1": 84, "symmetry": "A1", "area_percent_of_strongest": "<1", "kinetic_energy_and_motion": "Sn 36%, Zn 26%, S 20%"}, {"frequency_cm-1": 85, "symmetry": "A2", "area_percent_of_strongest": 2, "kinetic_energy_and_motion": "Sn 39%, Zn 29%, S 21%"}, {"frequency_cm-1": 85, "symmetry": "B2", "area_percent_of_strongest": 1, "kinetic_energy_and_motion": "Zn 36%, Ba 23%, Sn 21%"}, {"frequency_cm-1": 87, "symmetry": "B1", "area_percent_of_strongest": "<1", "kinetic_energy_and_motion": "Zn 37%, Sn 25%, Ba 23%"}, {"frequency_cm-1": 88, "symmetry": "B2", "area_percent_of_strongest": 12, "kinetic_energy_and_motion": "Zn 56%, S 18%"}, {"frequency_cm-1": 89, "symmetry": "A2", "area_percent_of_strongest": "<1", "kinetic_energy_and_motion": "Ba 35%, Sn 27%, Zn 22%"}, {"frequency_cm-1": 89, "symmetry": "B2", "area_percent_of_strongest": "<1", "kinetic_energy_and_motion": "Ba 43%, Sn 22%, Zn 21%"}, {"frequency_cm-1": 90, "symmetry": "A1", "area_percent_of_strongest": "<1", "kinetic_energy_and_motion": "Ba 31%, Sn 25%, Zn 23%"}, {"frequency_cm-1": 91, "symmetry": "A2", "area_percent_of_strongest": "<1", "kinetic_energy_and_motion": "Sn 52%, S 18%, Ba 16%"}, {"frequency_cm-1": 95, "symmetry": "B2", "area_percent_of_strongest": 11, "kinetic_energy_and_motion": "Ba 45%, Sn 39%"}, {"frequency_cm-1": 95, "symmetry": "B1", "area_percent_of_strongest": 4, "kinetic_energy_and_motion": "Ba 43%, Sn 24%, Zn 20%"}, {"frequency_cm-1": 100, "symmetry": "B2", "area_percent_of_strongest": "<1", "kinetic_energy_and_motion": "Ba 40%, Sn 31%, Zn 16%"}, {"frequency_cm-1": 100, "symmetry": "A2", "area_percent_of_strongest": "<1", "kinetic_energy_and_motion": "Zn 33%, S 26%, Ba 21%"}, {"frequency_cm-1": 101, "symmetry": "B1", "area_percent_of_strongest": "<1", "kinetic_energy_and_motion": "Ba 52%, Sn 19%, S 18%"}, {"frequency_cm-1": 101, "symmetry": "A1", "area_percent_of_strongest": "<1", "kinetic_energy_and_motion": "Ba 56%, S 17%"}, {"frequency_cm-1": 104, "symmetry": "A2", "area_percent_of_strongest": "<1", "kinetic_energy_and_motion": "Zn 29%, Sn 24%, Ba 24%"}, {"frequency_cm-1": 108, "symmetry": "B1", "area_percent_of_strongest": 1, "kinetic_energy_and_motion": "Ba 72%"}, {"frequency_cm-1": 108, "symmetry": "B2", "area_percent_of_strongest": "<1", "kinetic_energy_and_motion": "Ba 48%, S 21%, Sn 17%"}, {"frequency_cm-1": 110, "symmetry": "B1", "area_percent_of_strongest": "<1", "kinetic_energy_and_motion": "Ba 84%"}, {"frequency_cm-1": 113, "symmetry": "A2", "area_percent_of_strongest": "<1", "kinetic_energy_and_motion": "S 33%, Zn 27%, Ba 22%"}, {"frequency_cm-1": 114, "symmetry": "B2", "area_percent_of_strongest": "<1", "kinetic_energy_and_motion": "Ba 47%, S 21%, Zn 19%"}, {"frequency_cm-1": 116, "symmetry": "B1", "area_percent_of_strongest": 3, "kinetic_energy_and_motion": "Zn 38%, Sn 26%, Ba 20%"}, {"frequency_cm-1": 117, "symmetry": "A1", "area_percent_of_strongest": 4, "kinetic_energy_and_motion": "Zn 37%, Sn 28%, S 18%"}, {"frequency_cm-1": 123, "symmetry": "B2", "area_percent_of_strongest": "<1", "kinetic_energy_and_motion": "Ba 45%, S 24%, Zn 17%"}, {"frequency_cm-1": 126, "symmetry": "B1", "area_percent_of_strongest": "<1", "kinetic_energy_and_motion": "Zn 41%, Sn 24%, S 23%"}, {"frequency_cm-1": 126, "symmetry": "A1", "area_percent_of_strongest": 2, "kinetic_energy_and_motion": "Zn 43%, S 24%, Sn 23%"}, {"frequency_cm-1": 139, "symmetry": "B1", "area_percent_of_strongest": 1, "kinetic_energy_and_motion": "Zn 45%, Sn 30%, S 25%"}, {"frequency_cm-1": 140, "symmetry": "A1", "area_percent_of_strongest": 2, "kinetic_energy_and_motion": "Zn 45%, Sn 30%, S 24%"}, {"frequency_cm-1": 144, "symmetry": "A1", "area_percent_of_strongest": "<1", "kinetic_energy_and_motion": "S 86%"}, {"frequency_cm-1": 145, "symmetry": "B2", "area_percent_of_strongest": 7, "kinetic_energy_and_motion": "S 86%"}, {"frequency_cm-1": 146, "symmetry": "A2", "area_percent_of_strongest": "<1", "kinetic_energy_and_motion": "S 84%"}, {"frequency_cm-1": 149, "symmetry": "B2", "area_percent_of_strongest": "<1", "kinetic_energy_and_motion": "Zn 39%, S 33%, Sn 26%"}, {"frequency_cm-1": 152, "symmetry": "A2", "area_percent_of_strongest": "<1", "kinetic_energy_and_motion": "S 38%, Zn 34%, Sn 21%"}, {"frequency_cm-1": 153, "symmetry": "B1", "area_percent_of_strongest": "<1", "kinetic_energy_and_motion": "S 85%"}, {"frequency_cm-1": 153, "symmetry": "B2", "area_percent_of_strongest": "<1", "kinetic_energy_and_motion": "S 36%, Zn 35%, Sn 22%"}, {"frequency_cm-1": 155, "symmetry": "A1", "area_percent_of_strongest": "<1", "kinetic_energy_and_motion": "S 82%"}, {"frequency_cm-1": 155, "symmetry": "A1", "area_percent_of_strongest": 7, "kinetic_energy_and_motion": "Zn 38%, S 35%, Sn 27%"}, {"frequency_cm-1": 156, "symmetry": "A2", "area_percent_of_strongest": "<1", "kinetic_energy_and_motion": "Zn 36%, S 33%, Sn 24%"}, {"frequency_cm-1": 157, "symmetry": "B1", "area_percent_of_strongest": "<1", "kinetic_energy_and_motion": "S 89%"}, {"frequency_cm-1": 159, "symmetry": "B1", "area_percent_of_strongest": 6, "kinetic_energy_and_motion": "Zn 38%, S 30%, Sn 27%"}, {"frequency_cm-1": 161, "symmetry": "B2", "area_percent_of_strongest": "<1", "kinetic_energy_and_motion": "S 87%"}, {"frequency_cm-1": 163, "symmetry": "A2", "area_percent_of_strongest": 1, "kinetic_energy_and_motion": "S 88%"}, {"frequency_cm-1": 166, "symmetry": "A2", "area_percent_of_strongest": 6, "kinetic_energy_and_motion": "S 83%"}, {"frequency_cm-1": 166, "symmetry": "B1", "area_percent_of_strongest": "<1", "kinetic_energy_and_motion": "S 93%"}, {"frequency_cm-1": 167, "symmetry": "A1", "area_percent_of_strongest": "<1", "kinetic_energy_and_motion": "S 91%"}, {"frequency_cm-1": 168, "symmetry": "B2", "area_percent_of_strongest": 1, "kinetic_energy_and_motion": "S 81%"}, {"frequency_cm-1": 171, "symmetry": "B1", "area_percent_of_strongest": "<1", "kinetic_energy_and_motion": "S 96%"}, {"frequency_cm-1": 173, "symmetry": "A1", "area_percent_of_strongest": "<1", "kinetic_energy_and_motion": "S 93%"}, {"frequency_cm-1": 175, "symmetry": "A2", "area_percent_of_strongest": 7, "kinetic_energy_and_motion": "S 93%"}, {"frequency_cm-1": 179, "symmetry": "B2", "area_percent_of_strongest": 1, "kinetic_energy_and_motion": "S 85%"}, {"frequency_cm-1": 180, "symmetry": "B1", "area_percent_of_strongest": "<1", "kinetic_energy_and_motion": "S 84%"}, {"frequency_cm-1": 181, "symmetry": "A2", "area_percent_of_strongest": 2, "kinetic_energy_and_motion": "S 91%"}, {"frequency_cm-1": 182, "symmetry": "B2", "area_percent_of_strongest": 7, "kinetic_energy_and_motion": "S 85%"}, {"frequency_cm-1": 185, "symmetry": "A2", "area_percent_of_strongest": "<1", "kinetic_energy_and_motion": "S 92%"}, {"frequency_cm-1": 185, "symmetry": "B2", "area_percent_of_strongest": 34, "kinetic_energy_and_motion": "S 90%"}, {"frequency_cm-1": 186, "symmetry": "B1", "area_percent_of_strongest": 1, "kinetic_energy_and_motion": "S 88%"}, {"frequency_cm-1": 187, "symmetry": "A1", "area_percent_of_strongest": 1, "kinetic_energy_and_motion": "S 89%"}, {"frequency_cm-1": 189, "symmetry": "A1", "area_percent_of_strongest": 2, "kinetic_energy_and_motion": "S 90%"}, {"frequency_cm-1": 190, "symmetry": "A1", "area_percent_of_strongest": 1, "kinetic_energy_and_motion": "S 83%"}, {"frequency_cm-1": 190, "symmetry": "B2", "area_percent_of_strongest": "<1", "kinetic_energy_and_motion": "S 88%"}, {"frequency_cm-1": 191, "symmetry": "B1", "area_percent_of_strongest": 5, "kinetic_energy_and_motion": "S 83%"}, {"frequency_cm-1": 192, "symmetry": "A1", "area_percent_of_strongest": 6, "kinetic_energy_and_motion": "S 85%"}, {"frequency_cm-1": 194, "symmetry": "B2", "area_percent_of_strongest": "<1", "kinetic_energy_and_motion": "S 88%"}, {"frequency_cm-1": 194, "symmetry": "A2", "area_percent_of_strongest": "<1", "kinetic_energy_and_motion": "S 90%"}, {"frequency_cm-1": 197, "symmetry": "B1", "area_percent_of_strongest": 2, "kinetic_energy_and_motion": "S 81%"}, {"frequency_cm-1": 198, "symmetry": "A2", "area_percent_of_strongest": "<1", "kinetic_energy_and_motion": "S 91%"}, {"frequency_cm-1": 231, "symmetry": "B2", "area_percent_of_strongest": 12, "kinetic_energy_and_motion": "S 83%, Zn 16%; stretches Zn–S"}, {"frequency_cm-1": 231, "symmetry": "A1", "area_percent_of_strongest": 17, "kinetic_energy_and_motion": "S 80%; stretches Zn–S"}, {"frequency_cm-1": 231, "symmetry": "B1", "area_percent_of_strongest": 5, "kinetic_energy_and_motion": "S 79%; stretches Zn–S"}, {"frequency_cm-1": 233, "symmetry": "B1", "area_percent_of_strongest": 3, "kinetic_energy_and_motion": "S 83%, Zn 15%; stretches Zn–S"}, {"frequency_cm-1": 234, "symmetry": "A2", "area_percent_of_strongest": 1, "kinetic_energy_and_motion": "S 84%, Zn 15%; stretches Zn–S"}, {"frequency_cm-1": 235, "symmetry": "B1", "area_percent_of_strongest": 13, "kinetic_energy_and_motion": "S 77%, Zn 18%; stretches Zn–S"}, {"frequency_cm-1": 235, "symmetry": "A1", "area_percent_of_strongest": 31, "kinetic_energy_and_motion": "S 78%, Zn 18%; stretches Zn–S"}, {"frequency_cm-1": 237, "symmetry": "A1", "area_percent_of_strongest": 2, "kinetic_energy_and_motion": "S 85%; stretches Zn–S"}, {"frequency_cm-1": 239, "symmetry": "B2", "area_percent_of_strongest": 10, "kinetic_energy_and_motion": "S 84%; stretches Zn–S"}, {"frequency_cm-1": 240, "symmetry": "A2", "area_percent_of_strongest": 1, "kinetic_energy_and_motion": "S 84%, Zn 15%; stretches Zn–S"}, {"frequency_cm-1": 240, "symmetry": "A1", "area_percent_of_strongest": 3, "kinetic_energy_and_motion": "S 85%; stretches Zn–S"}, {"frequency_cm-1": 240, "symmetry": "B2", "area_percent_of_strongest": "<1", "kinetic_energy_and_motion": "S 81%, Zn 18%; stretches Zn–S"}, {"frequency_cm-1": 240, "symmetry": "B1", "area_percent_of_strongest": "<1", "kinetic_energy_and_motion": "S 85%; stretches Zn–S"}, {"frequency_cm-1": 241, "symmetry": "A2", "area_percent_of_strongest": "<1", "kinetic_energy_and_motion": "S 80%, Zn 19%; stretches Zn–S"}, {"frequency_cm-1": 245, "symmetry": "B2", "area_percent_of_strongest": "<1", "kinetic_energy_and_motion": "S 80%, Zn 20%; stretches Zn–S"}, {"frequency_cm-1": 249, "symmetry": "A2", "area_percent_of_strongest": "<1", "kinetic_energy_and_motion": "S 78%, Zn 22%; stretches Zn–S"}, {"frequency_cm-1": 249, "symmetry": "A1", "area_percent_of_strongest": 4, "kinetic_energy_and_motion": "S 86%; stretches Zn–S"}, {"frequency_cm-1": 256, "symmetry": "B1", "area_percent_of_strongest": 2, "kinetic_energy_and_motion": "S 87%; stretches Zn–S"}, {"frequency_cm-1": 259, "symmetry": "B2", "area_percent_of_strongest": "<1", "kinetic_energy_and_motion": "S 82%; stretches Zn–S"}, {"frequency_cm-1": 260, "symmetry": "A2", "area_percent_of_strongest": "<1", "kinetic_energy_and_motion": "S 86%; stretches Zn–S"}, {"frequency_cm-1": 260, "symmetry": "B2", "area_percent_of_strongest": "<1", "kinetic_energy_and_motion": "S 85%; stretches Zn–S"}, {"frequency_cm-1": 262, "symmetry": "A2", "area_percent_of_strongest": "<1", "kinetic_energy_and_motion": "S 87%; stretches Zn–S"}, {"frequency_cm-1": 264, "symmetry": "A1", "area_percent_of_strongest": 1, "kinetic_energy_and_motion": "S 86%; stretches Zn–S"}, {"frequency_cm-1": 264, "symmetry": "B1", "area_percent_of_strongest": "<1", "kinetic_energy_and_motion": "S 86%; stretches Zn–S"}, {"frequency_cm-1": 291, "symmetry": "A1", "area_percent_of_strongest": 23, "kinetic_energy_and_motion": "S 72%, Zn 20%; stretches Zn–S"}, {"frequency_cm-1": 292, "symmetry": "B1", "area_percent_of_strongest": 8, "kinetic_energy_and_motion": "S 71%, Zn 21%; stretches Zn–S"}, {"frequency_cm-1": 296, "symmetry": "B2", "area_percent_of_strongest": "<1", "kinetic_energy_and_motion": "S 70%, Zn 22%; stretches Zn–S"}, {"frequency_cm-1": 296, "symmetry": "A2", "area_percent_of_strongest": "<1", "kinetic_energy_and_motion": "S 70%, Zn 22%; stretches Zn–S"}, {"frequency_cm-1": 297, "symmetry": "B2", "area_percent_of_strongest": "<1", "kinetic_energy_and_motion": "S 70%, Zn 23%; stretches Zn–S"}, {"frequency_cm-1": 300, "symmetry": "A2", "area_percent_of_strongest": "<1", "kinetic_energy_and_motion": "S 70%, Zn 23%; stretches Zn–S"}, {"frequency_cm-1": 301, "symmetry": "B1", "area_percent_of_strongest": 10, "kinetic_energy_and_motion": "S 72%, Zn 22%; stretches Zn–S"}, {"frequency_cm-1": 301, "symmetry": "A1", "area_percent_of_strongest": 7, "kinetic_energy_and_motion": "S 72%, Zn 22%; stretches Zn–S"}, {"frequency_cm-1": 334, "symmetry": "A1", "area_percent_of_strongest": "<1", "kinetic_energy_and_motion": "S 81%, Sn 18%; stretches Sn–S"}, {"frequency_cm-1": 335, "symmetry": "B2", "area_percent_of_strongest": 15, "kinetic_energy_and_motion": "S 80%, Sn 18%; stretches Sn–S"}, {"frequency_cm-1": 340, "symmetry": "B1", "area_percent_of_strongest": 2, "kinetic_energy_and_motion": "S 80%, Sn 18%; stretches Sn–S"}, {"frequency_cm-1": 341, "symmetry": "A1", "area_percent_of_strongest": 6, "kinetic_energy_and_motion": "S 79%, Sn 19%; stretches Sn–S"}, {"frequency_cm-1": 342, "symmetry": "B2", "area_percent_of_strongest": 2, "kinetic_energy_and_motion": "S 81%, Sn 17%; stretches Sn–S"}, {"frequency_cm-1": 343, "symmetry": "A2", "area_percent_of_strongest": "<1", "kinetic_energy_and_motion": "S 80%, Sn 18%; stretches Sn–S"}, {"frequency_cm-1": 345, "symmetry": "A2", "area_percent_of_strongest": "<1", "kinetic_energy_and_motion": "S 90%; stretches Sn–S"}, {"frequency_cm-1": 345, "symmetry": "A1", "area_percent_of_strongest": 100, "kinetic_energy_and_motion": "S 90%; stretches Sn–S"}, {"frequency_cm-1": 346, "symmetry": "B1", "area_percent_of_strongest": 5, "kinetic_energy_and_motion": "S 83%; stretches Sn–S"}, {"frequency_cm-1": 346, "symmetry": "B2", "area_percent_of_strongest": 1, "kinetic_energy_and_motion": "S 93%; stretches Sn–S"}, {"frequency_cm-1": 347, "symmetry": "B1", "area_percent_of_strongest": 11, "kinetic_energy_and_motion": "S 85%; stretches Sn–S"}, {"frequency_cm-1": 348, "symmetry": "A1", "area_percent_of_strongest": 36, "kinetic_energy_and_motion": "S 96%; stretches Sn–S"}, {"frequency_cm-1": 349, "symmetry": "A2", "area_percent_of_strongest": "<1", "kinetic_energy_and_motion": "S 90%; stretches Sn–S"}, {"frequency_cm-1": 349, "symmetry": "B1", "area_percent_of_strongest": 2, "kinetic_energy_and_motion": "S 94%; stretches Sn–S"}, {"frequency_cm-1": 350, "symmetry": "B2", "area_percent_of_strongest": 1, "kinetic_energy_and_motion": "S 89%; stretches Sn–S"}, {"frequency_cm-1": 351, "symmetry": "B1", "area_percent_of_strongest": 14, "kinetic_energy_and_motion": "S 88%; stretches Sn–S"}, {"frequency_cm-1": 351, "symmetry": "A1", "area_percent_of_strongest": 28, "kinetic_energy_and_motion": "S 88%; stretches Sn–S"}, {"frequency_cm-1": 354, "symmetry": "A2", "area_percent_of_strongest": 1, "kinetic_energy_and_motion": "S 77%, Sn 20%; stretches Sn–S"}, {"frequency_cm-1": 355, "symmetry": "B1", "area_percent_of_strongest": 16, "kinetic_energy_and_motion": "S 91%; stretches Sn–S"}, {"frequency_cm-1": 355, "symmetry": "A1", "area_percent_of_strongest": 83, "kinetic_energy_and_motion": "S 91%; stretches Sn–S"}, {"frequency_cm-1": 359, "symmetry": "B2", "area_percent_of_strongest": 1, "kinetic_energy_and_motion": "S 86%; stretches Sn–S and Zn–S"}, {"frequency_cm-1": 359, "symmetry": "A2", "area_percent_of_strongest": "<1", "kinetic_energy_and_motion": "S 87%; stretches Sn–S and Zn–S"}, {"frequency_cm-1": 360, "symmetry": "A2", "area_percent_of_strongest": "<1", "kinetic_energy_and_motion": "S 89%; stretches Sn–S"}, {"frequency_cm-1": 363, "symmetry": "B2", "area_percent_of_strongest": "<1", "kinetic_energy_and_motion": "S 87%; stretches Sn–S"}, {"frequency_cm-1": 376, "symmetry": "B1", "area_percent_of_strongest": 12, "kinetic_energy_and_motion": "S 79%, Sn 20%; stretches Sn–S"}, {"frequency_cm-1": 379, "symmetry": "A1", "area_percent_of_strongest": 9, "kinetic_energy_and_motion": "S 80%, Sn 18%; stretches Sn–S"}, {"frequency_cm-1": 380, "symmetry": "A2", "area_percent_of_strongest": "<1", "kinetic_energy_and_motion": "S 79%, Sn 21%; stretches Sn–S"}, {"frequency_cm-1": 380, "symmetry": "B2", "area_percent_of_strongest": "<1", "kinetic_energy_and_motion": "S 78%, Sn 22%; stretches Sn–S"}, {"frequency_cm-1": 382, "symmetry": "A2", "area_percent_of_strongest": "<1", "kinetic_energy_and_motion": "S 78%, Sn 22%; stretches Sn–S"}, {"frequency_cm-1": 383, "symmetry": "B2", "area_percent_of_strongest": "<1", "kinetic_energy_and_motion": "S 79%, Sn 20%; stretches Sn–S"}, {"frequency_cm-1": 388, "symmetry": "A1", "area_percent_of_strongest": 1, "kinetic_energy_and_motion": "S 77%, Sn 22%; stretches Sn–S"}, {"frequency_cm-1": 388, "symmetry": "B1", "area_percent_of_strongest": "<1", "kinetic_energy_and_motion": "S 77%, Sn 22%; stretches Sn–S"}], "optical_modes_by_where_symmetry_allows_them": {"Raman": "41A2", "Raman and infrared": "40A1 + 42B1 + 42B2"}, "mean_electronic_permittivity": 4.92}, "structure": {"cell": {"a": 21.391, "b": 21.868, "c": 12.689}, "sites": [["Ba", "8a", 0, 0, 0.0034], ["Ba", "8a", 0, 0, 0.5], ["Ba", "16b", 0.001, 0.2482, 0.0019], ["Zn", "16b", 0.0723, 0.1253, 0.2143], ["Zn", "16b", 0.1115, 0.1246, 0.7501], ["Sn", "16b", 0.0701, 0.375, 0.2917], ["Sn", "16b", 0.1132, 0.3757, 0.752], ["S", "16b", 0.0277, 0.3759, 0.6327], ["S", "16b", 0.0327, 0.124, 0.8718], ["S", "16b", 0.0457, 0.1261, 0.3886], ["S", "16b", 0.0482, 0.3742, 0.1083], ["S", "16b", 0.1248, 0.4573, 0.3776], ["S", "16b", 0.1263, 0.4569, 0.8791], ["S", "16b", 0.125, 0.0431, 0.1294], ["S", "16b", 0.1245, 0.0432, 0.6266]], "relaxed_in": "r²SCAN+rVV10", "starting_structure": "a measured one from the Crystallography Open Database"}, "ground_state": {"method": "r²SCAN+rVV10", "program": "dft", "energy_above_hull_meV_per_atom": 10, "magnetic_order": "none"}, "notes_on_the_results": {"notes": ["Its lines under 50 cm⁻¹ aren't counted among the strongest, in the shares or in the efficiencies. They lie close to the laser's own line, and their areas go nearly as the inverse square of an unsure frequency. As calculated, and in percent of the strongest line above 50 cm⁻¹, those areas are under 1 at 47, under 1 at 49 and under 1 at 49 cm⁻¹.", "The line at 355 cm⁻¹ is 83% as strong as the strongest, so a small error could make them change places.", "In the vibration at 345 cm⁻¹, with the largest move of an atom taken as 0.1 Å, the first-order changes of length include −0.03 to +0.06 Å for Zn–S (2.28 to 2.39 Å long, and changing most at 2.29), −0.10 to +0.11 Å for Sn–S (2.37 to 2.42 Å long, and changing most at 2.41) and −0.04 to 0.00 Å for Ba–S (3.23 to 3.27 Å long, and changing most at 3.23).", "For the three strongest lines above 50 cm⁻¹, the sites with at least 15% of the kinetic energy are: S5 (25%), S4 (18%), S7 (17%) and S2 (15%) in the A1 line at 345 cm⁻¹; S2 (62%) in the A1 line at 355 cm⁻¹; S8 (41%) and S6 (19%) in the A1 line at 348 cm⁻¹. An element's sites are numbered in the structure's order.", "With a least direct gap of only 2.75 eV in r²SCAN+rVV10, the Raman strengths are rough, and in our test a gap of 1.2 eV gave ZnO the wrong strongest line. They grow fast as a gap narrows, so any error in the gap shows in them, and a laser of 2.33 eV that is near the real gap, or above it, gives other strengths, by resonance."]}, "run_times": {"this_property": ["r²SCAN+rVV10 finite-difference Γ-point phonons with their ground state (56 atoms, 16 k-points): 45 min on 16 vCPUs (Intel Xeon).", "r²SCAN DFPT permittivity and Born charges with their ground state (56 atoms, 16 k-points, further k-points of its own for the field's response): 2.2 min on 16 vCPUs (Intel Xeon).", "r²SCAN DFPT Raman tensors and χ⁽²⁾ with their ground state (56 atoms, 2×2×2 k-mesh, further k-points of its own for the field's response): 23 min on 16 vCPUs (Intel Xeon).", "Together these used 19 vCPU-hours."]}}